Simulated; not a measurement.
{"formula": "MnFe3O5", "space_group": "Cmcm", "property": "altermagnetism and spin splitting", "method": {"name": "r²SCAN+U (U = 1.7 eV on Mn and 2.5 eV on Fe)", "program": "dft", "known_error": "Its classing of a given order agreed with a second analysis for all 137 antiferromagnets in our tests, so it is as sure as the calculated order and structure."}, "notes": ["These values belong to the calculated collinear order, which may well not be the real one, and another order would have others.", "The remaining notes are on the crystal's structure and ground state.", "In our tests on oxides, the gap in r²SCAN with a U missed measured ones by 0.5 eV on average, and was about as often too wide as too narrow.", "r²SCAN+U can choose the wrong magnetic order, or give one to a crystal that really has none."], "caution": "The crystal's structure or ground state is in some doubt; see the notes after the results.", "structure": {"cell": {"a": 2.947, "b": 9.951, "c": 12.567}, "sites": [["Mn", "4c", 0, 0.4868, 0.25], ["Fe", "4a", 0, 0, 0], ["Fe", "8f", 0, 0.2622, 0.6127], ["O", "4c", 0, 0.8319, 0.25], ["O", "8f", 0, 0.0983, 0.1411], ["O", "8f", 0, 0.3501, 0.0475]], "relaxed_in": "r²SCAN+U (U = 1.7 eV on Mn and 2.5 eV on Fe)", "starting_structure": "a calculated one from the Open Quantum Materials Database"}, "values": {"is_altermagnet": false, "largest_spin_moment_within_a_sphere_μB": 4.15, "best_other_order_less_best_altermagnet_meV_per_magnetic_atom": -12}, "ground_state": {"method": "r²SCAN+U", "program": "dft", "energy_above_hull_meV_per_atom": 52, "magnetic_order": "antiferromagnetic", "kind_of_order_is_decided_in_this_method": false}, "notes_on_the_results": {"notes": ["In the calculated order, spins are opposed in all of the Fe1–Fe1 pairs at 2.95 Å and in all of the Fe2–Fe2 pairs at 2.95 Å. An element's sites are numbered as they come in the structure. The real crystal's pattern can be another.", "It isn't an altermagnet, since a translation takes one spin's atoms to the other's, which makes the two spins' bands the same at every k-point. Of the orders that were searched, the best altermagnet lies 12 meV per Mn or Fe atom higher. That compares the best order of each sort on the structure and k-points of the search's rougher runs, and so leaves out what each gains by relaxing.", "The remaining notes are on the crystal's structure and ground state.", "The lowest calculated mixture of competing phases rests on the fitted energy of Fe, with which that metal's compounds are usually off by 0.1 eV for each of its atoms, and seldom by over 0.3. Alloys and other metal-rich compounds of Fe are left out in r²SCAN+U, and one of them might lower the mixture.", "The magnetic order is undecided, since the lowest states are too close to rank with confidence.", "The gap depends on the order: in r²SCAN+U and on the same k-points, another state, with a net moment of 1.0 μB per formula unit, has a gap that is 0.69 eV narrower.", "In its magnetic order, a distortion strains the crystal by up to 0.3% and shifts atoms by up to 0.04 Å, which is averaged out in the structure that is given."]}}